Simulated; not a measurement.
{"formula": "CuInSeS", "space_group": "I2_12_12_1", "property": "electric field gradients and quadrupole couplings", "method": {"name": "r²SCAN", "program": "dft", "known_error": "In our tests on 74 crystals, 83 quadrupole couplings of various elements lay typically 10% from the measured ones, and within 25% four times in five, though small ones can be far off."}, "notes": ["The gradients are for atoms at rest. Vzz is the tensor's principal value of largest size. A coupling is the size of eQVzz/h, for the isotope's tabulated quadrupole moment Q (Stone, IAEA, INDC(NDS)-0833, 2021).", "Spin–orbit coupling is left out, which can move the gradients at and beside In. In our tests it moved some heavy elements' by next to nothing, and Bi's in Bi₂Se₃ by over half.", "The remaining notes are on the crystal's structure and ground state.", "r²SCAN puts Cu's and Ag's filled d levels too high, so such a compound's gap is typically 0.6 to 1.1 eV too narrow, and can close."], "structure": {"cell": {"a": 5.653, "b": 5.663, "c": 11.411}, "sites": [["Cu", "4c", 0, 0.25, 0.14], ["In", "4c", 0, 0.25, 0.6274], ["Se", "4b", 0.25, 0.4639, 0], ["S", "4a", 0.2275, 0, 0.25]], "relaxed_in": "r²SCAN", "starting_structure": "a calculated one from the Materials Project"}, "values": {"sites": {"Cu": {"Vzz_1e21_V_per_m2": -1.74, "asymmetry": 0.79, "Vzz_axis": "at 33° to its shortest bond (to S)", "isotope": "63Cu", "quadrupole_coupling_size_MHz": 9.25, "highest_NQR_line_MHz": 5.08}, "In": {"Vzz_1e21_V_per_m2": -1.27, "asymmetry": 0.5, "isotope": "115In", "quadrupole_coupling_size_MHz": 23.7, "highest_NQR_line_MHz": 3.87}, "Se": {"Vzz_1e21_V_per_m2": -15.8, "asymmetry": 0.57}, "S": {"Vzz_1e21_V_per_m2": -6.53, "asymmetry": 0.52, "isotope": "33S", "quadrupole_coupling_size_MHz": 11.0, "highest_NQR_line_MHz": 5.72}}}, "ground_state": {"method": "r²SCAN", "program": "dft", "energy_above_hull_meV_per_atom": 5, "magnetic_order": "none"}, "notes_on_the_results": {"notes": ["By Löwdin's projections, Cu's d orbitals hold 9.82 electrons, and dxy + dx²−y² − (dxz + dyz)/2 − dz² is +0.01, with z along the axis of Vzz. These counts move charge from anions to cations, so they compare only between sites with like neighbours, and to about 0.03 electron. A positive imbalance makes Vzz more positive, but uneven p orbitals, which aren't counted, often outweigh it."]}, "run_times": {"this_property": ["r²SCAN single point with electric field gradients (8 atoms, 200 k-points): 8 s on 4 vCPUs (AMD EPYC).", "r²SCAN single point (8 atoms, 200 k-points): 35 s on 4 vCPUs (Intel Xeon).", "Together these used 2.9 vCPU-minutes."]}}